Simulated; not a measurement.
{"formula": "Ag2PbFeF8", "space_group": "P2/m", "property": "magnetic ground state among collinear orders", "method": {"name": "r²SCAN+U (U = 2.5 eV on Fe)", "program": "dft", "known_error": "On oxides and halides with a U in our tests, it told rightly whether a magnet has a net moment or is an antiferromagnet in 158 of 184, missed measured ordered moments by 0.3 μB on average, and gave an order to 10 of 11 that really have none. Its competing phases and elements may have used any of our builds. Put on one zero, their energies agreed within 0.13 meV per atom in nine of ten, but about one magnetic run in fifty ended in another state."}, "notes": ["The moments are spins alone, and a site's is that within a sphere whose radius is about 0.4 of its atom's shortest bond.", "A label such as F1 counts that element's sites, in the structure's order.", "The values with spin–orbit coupling rest on a further run, with no atom moved and the spins started along c. All the others leave it out."], "caution": "Some of these results are doubtful; see the notes after them.", "structure": {"cell": {"a": 4.636, "b": 7.12, "c": 5.342, "beta": 95.79}, "sites": [["Ag", "2i", 0, 0.26, 0], ["Pb", "1g", 0.5, 0, 0.5], ["Fe", "1h", 0.5, 0.5, 0.5], ["F", "2m", 0.0345, 0, 0.2386], ["F", "2n", 0.1394, 0.5, 0.2717], ["F", "4o", 0.3827, 0.2979, 0.7125]], "relaxed_in": "r²SCAN+U (U = 2.5 eV on Fe)", "starting_structure": "a calculated one from the Alexandria database"}, "values": {"magnetic_order": "ferrimagnetic", "kind_of_order_is_decided_in_this_method": true, "net_moment_μB_per_formula_unit": 4.0, "magnetisation_T": 0.27, "site_moments_μB": {"Ag": -0.31, "Fe": 4.08, "F1": -0.11, "F3": 0.09}, "with_spin_orbit": {"sizes_of_spin_moments_μB": {"Ag": 0.31, "Fe": 4.07}, "net_spin_moment_μB_per_formula_unit": 4.02}, "without_it_on_the_same_k_points": {"sizes_of_spin_moments_μB": {"Ag": 0.31, "Fe": 4.08}, "net_spin_moment_μB_per_formula_unit": 4.0}, "list_of_orders": [{"order": "parallel spins on Fe with Ag opposed", "energy_meV_per_magnetic_atom": -24}, {"order": "spins opposed in none of the Fe–Fe pairs at 4.62 Å, all at 5.34 Å and all at 7.13 Å", "energy_meV_per_magnetic_atom": -14.0}, {"order": "spins opposed in all of the Fe–Fe pairs at 4.62 Å, none at 5.34 Å and all at 7.13 Å", "energy_meV_per_magnetic_atom": -13.3}, {"order": "spins opposed in none of the Fe–Fe pairs at 4.62 Å, all at 5.34 Å and none at 7.13 Å", "energy_meV_per_magnetic_atom": -12.8}, {"order": "parallel spins", "energy_meV_per_magnetic_atom": 0}]}, "ground_state": {"method": "r²SCAN+U", "program": "dft", "energy_above_hull_meV_per_atom": 52}, "notes_on_the_results": {"notes": ["By their coarse meshes of k-points, the list's energies can be several meV off.", "This is the lowest state found from ten collinear starts. The list's distances and energies, per Fe, are from rougher runs with fewer k-points, on the structure relaxed from parallel spins. With the two compared states relaxed and with the full k-points, the best other state whose large spins aren't parallel lies 10.9 meV per Fe higher. The list leaves out further states, from −12.0 up.", "The electrons with a U may settle in several states, and this is the lowest that a search found in this cell.", "The crystal has moments on Ag, which has no U, and in our tests on such compounds the gap in r²SCAN+U was typically a third of HSE06's."]}}